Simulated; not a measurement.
{"formula": "Mn(PO4)F", "space_group": "P-1", "property": "phonon spectrum", "method": {"name": "harmonic phonons by finite displacements in r²SCAN+U", "program": "The DFT code for the forces and phonopy 4.13 for the interpolation, with our own scripts for the force constants and sums", "known_error": "In our tests of r²SCAN on magnetic insulators, mostly with a U, the highest optical frequency at Γ, without any longitudinal shift, was typically 1% from the measured one and at worst 35% (17 crystals), and the entropy, which lacks the spins' part, up to 22% too low (4)."}, "notes": ["The force constants are from frozen waves at 8 distinct wavevectors, on a superlattice that is at least 10 Å across.", "The LO–TO splitting is from Born charges and ε∞ found by perturbation theory with PBEsol+U, on the crystal as relaxed in PBEsol+U, with a U of 3.9 eV on Mn, so the longitudinal modes and the highest frequency are less sure than the rest.", "The sums over the modes are given whether or not the crystal survives to each temperature, and leave out anharmonicity, thermal expansion and the spins' part.", "An instability between the calculated wavevectors could be missed, as could a weak one to a uniform strain.", "The Debye temperature is that of a Debye spectrum with the same mean frequency, and can lie far from the usual one, which rests on the sound waves.", "Wavevectors q are in the reciprocal axes of the conventional cell.", "The remaining notes are on the crystal's structure and ground state.", "In our tests on oxides, the gap in r²SCAN with a U missed measured ones by 0.5 eV on average, and was about as often too wide as too narrow.", "r²SCAN+U can choose the wrong magnetic order, or give one to a crystal that really has none."], "caution": "Some of these results are doubtful; see the notes after them.", "values": {"has_imaginary_modes": false, "highest_frequency_cm-1": 1152, "optical_frequencies_at_gamma_cm-1": [122, 159, 161, 185, 202, 245, 251, 262, 267, 294, 312, 317, 331, 334, 336, 362, 376, 395, 406, 451, 462, 471, 482, 517, 525, 556, 578, 581, 599, 623, 656, 950, 959, 970, 1002, 1012, 1034, 1044, 1109], "frequencies_at_zone_boundary_cm-1": {"q = (0, 1/2, 1/2)": [80, 98, 136, 160, 167, 180, 196, 217, 228, 232, 255, 292, 293, 300, 316, 324, 334, 341, 367, 371, 389, 423, 433, 460, 479, 488, 523, 526, 546, 563, 592, 592, 643, 661, 953, 960, 978, 996, 1030, 1045, 1086, 1134], "q = (1/2, 0, 1/2)": [81, 100, 120, 137, 171, 182, 218, 223, 227, 255, 260, 280, 282, 290, 301, 324, 330, 342, 349, 372, 397, 432, 453, 464, 469, 471, 518, 534, 540, 569, 601, 606, 624, 666, 955, 959, 982, 1003, 1021, 1039, 1073, 1152], "q = (0, 0, 1/2)": [85, 110, 127, 144, 153, 156, 171, 189, 226, 233, 243, 246, 297, 300, 315, 335, 362, 363, 393, 394, 409, 423, 436, 450, 482, 493, 532, 536, 557, 561, 604, 608, 634, 644, 954, 958, 1005, 1009, 1037, 1040, 1103, 1106], "q = (1/2, 0, 0)": [93, 108, 108, 160, 173, 191, 208, 209, 234, 241, 259, 278, 280, 300, 327, 327, 336, 351, 382, 392, 400, 402, 425, 433, 482, 487, 516, 521, 560, 563, 606, 627, 641, 647, 955, 973, 985, 1011, 1023, 1035, 1066, 1136], "q = (0, 1/2, 0)": [97, 118, 138, 144, 169, 182, 211, 228, 229, 240, 247, 274, 297, 298, 311, 318, 353, 367, 379, 394, 400, 400, 420, 424, 487, 499, 517, 530, 539, 578, 611, 616, 634, 649, 954, 973, 992, 1000, 1028, 1029, 1083, 1131], "q = (1/2, 1/2, 0)": [108, 145, 166, 175, 186, 197, 204, 229, 248, 254, 273, 283, 290, 290, 309, 312, 319, 334, 336, 362, 391, 431, 438, 459, 472, 475, 518, 533, 538, 578, 601, 604, 636, 652, 950, 974, 980, 1005, 1014, 1036, 1099, 1137], "q = (1/2, 1/2, 1/2)": [123, 123, 154, 184, 189, 197, 234, 235, 241, 255, 273, 277, 294, 295, 299, 306, 323, 351, 369, 369, 397, 406, 424, 425, 484, 495, 521, 523, 563, 569, 599, 604, 644, 652, 972, 972, 978, 989, 1020, 1025, 1111, 1122]}, "dispersion_cm-1": {"(ζ, 0, 0)": {"ζ = 0": [0, 0, 0, 122, 159, 161, 187, 202, 245, 252, 263, 267, 294, 313, 317, 332, 336, 350, 362, 380, 397, 406, 456, 471, 481, 495, 517, 528, 556, 578, 593, 599, 624, 656, 956, 968, 1002, 1012, 1019, 1044, 1067, 1109], "ζ = 1/4*": [47, 65, 103, 125, 153, 180, 207, 218, 240, 244, 251, 266, 288, 311, 329, 333, 339, 344, 364, 388, 393, 420, 441, 445, 476, 494, 505, 531, 558, 570, 600, 613, 631, 658, 955, 972, 987, 1010, 1024, 1041, 1066, 1127], "ζ = 1/2": [93, 108, 108, 160, 173, 191, 208, 209, 234, 241, 259, 278, 280, 300, 327, 327, 336, 351, 382, 392, 400, 402, 425, 433, 482, 487, 516, 521, 560, 563, 606, 627, 641, 647, 955, 973, 985, 1011, 1023, 1035, 1066, 1136]}, "(0, ζ, 0)": {"ζ = 0": [0, 0, 0, 122, 159, 161, 185, 202, 245, 251, 267, 268, 294, 315, 317, 334, 336, 360, 362, 381, 397, 406, 451, 471, 479, 483, 517, 552, 556, 578, 583, 599, 623, 657, 953, 969, 1002, 1012, 1034, 1044, 1058, 1109], "ζ = 1/4*": [64, 75, 119, 132, 166, 172, 197, 205, 238, 242, 258, 269, 290, 310, 314, 322, 347, 363, 379, 380, 395, 409, 431, 454, 481, 495, 525, 527, 549, 577, 595, 596, 636, 660, 953, 971, 998, 1002, 1025, 1038, 1079, 1120], "ζ = 1/2": [97, 118, 138, 144, 169, 182, 211, 228, 229, 240, 247, 274, 297, 298, 311, 318, 353, 367, 379, 394, 400, 400, 420, 424, 487, 499, 517, 530, 539, 578, 611, 616, 634, 649, 954, 973, 992, 1000, 1028, 1029, 1083, 1131]}, "(0, 0, ζ)": {"ζ = 0": [0, 0, 0, 122, 160, 161, 185, 202, 245, 251, 267, 269, 294, 313, 317, 332, 336, 345, 362, 393, 406, 411, 451, 471, 481, 515, 517, 532, 556, 578, 581, 599, 623, 656, 952, 959, 1002, 1012, 1031, 1044, 1053, 1109], "ζ = 1/4*": [52, 71, 96, 126, 150, 169, 179, 197, 238, 239, 255, 256, 299, 304, 323, 330, 340, 362, 374, 389, 410, 425, 447, 455, 474, 509, 529, 534, 555, 565, 597, 603, 628, 651, 953, 958, 1002, 1010, 1035, 1041, 1076, 1112], "ζ = 1/2": [85, 110, 127, 144, 153, 156, 171, 189, 226, 233, 243, 246, 297, 300, 315, 335, 362, 363, 393, 394, 409, 423, 436, 450, 482, 493, 532, 536, 557, 561, 604, 608, 634, 644, 954, 958, 1005, 1009, 1037, 1040, 1103, 1106]}}, "density_of_states": {"bin_width_cm-1": 100, "percent_of_modes": [3, 13, 17, 17, 12, 12, 8, 0, 0, 7, 9, 3]}, "mean_frequency_cm-1": 487, "mean_frequency_by_element_cm-1": {"Mn": 348, "P": 620, "O": 523, "F": 344}, "debye_temperature_of_the_mean_frequency_K": 933, "widest_gap_cm-1": 284, "branch_groups": [{"branches": 34, "range_cm-1": [0, 666], "kinetic_energy_percent": {"O": 54, "F": 18, "Mn": 18, "P": 11}}, {"branches": 8, "range_cm-1": [950, 1152], "kinetic_energy_percent": {"O": 72, "P": 27}}], "zero_point_energy_meV_per_atom": 90.5, "vibrational_free_energy_meV_per_atom": {"50 K": 90, "100 K": 90, "200 K": 84, "298 K": 72, "600 K": 4, "1000 K": -137}, "vibrational_entropy_J_per_K_mol_atoms": {"50 K": 0.6, "100 K": 2.7, "200 K": 8.7, "298 K": 14.4, "600 K": 27.9, "1000 K": 39.5}, "isochoric_heat_capacity_J_per_K_mol_atoms": {"50 K": 1.4, "100 K": 5.3, "200 K": 12.2, "298 K": 16.3, "600 K": 21.7, "1000 K": 23.6}, "isochoric_specific_heat_at_298_K_J_per_g_K": 0.677, "mean_on_site_force_constant_N_per_m": {"Mn": 488, "P": 912, "O": 352, "F": 153}, "rms_displacement_along_one_axis_at_298_K_Å": null, "rms_displacement_along_one_axis_at_0_K_Å": null, "rms_displacement_by_axis_at_298_K_Å": null}, "structure": {"cell": {"a": 5.014, "b": 5.062, "c": 7.04, "alpha": 109.58, "beta": 106.96, "gamma": 97.06}, "sites": [["Mn", "1a", 0, 0, 0], ["Mn", "1h", 0.5, 0.5, 0.5], ["P", "2i", 0.0599, 0.3805, 0.7364], ["O", "2i", 0.1458, 0.1658, 0.8395], ["O", "2i", 0.1617, 0.6906, 0.9088], ["O", "2i", 0.2051, 0.3467, 0.569], ["O", "2i", 0.2687, 0.7052, 0.3782], ["F", "2i", 0.3537, 0.183, 0.2323]], "relaxed_in": "r²SCAN+U (U = 1.7 eV on Mn)", "starting_structure": "a calculated one from the Materials Project"}, "ground_state": {"method": "r²SCAN+U", "program": "dft", "energy_above_hull_meV_per_atom": 31, "magnetic_order": "ferromagnetic"}, "notes_on_the_results": {"notes": ["No mode is imaginary at the wavevectors that were calculated. Between them the interpolation dips to 20i cm⁻¹ in a few modes, which is probably its own error. Calculated directly at q = (1/8, 0, −1/8), where it gave 20i, the lowest mode is 29 cm⁻¹.", "The optical frequencies at Γ are without the shift of the longitudinal modes, which takes none above the highest.", "The zone's boundary is listed only where a wave doubles the cell. The softest mode there has 41% of its kinetic energy on O, 40% on Mn and 11% on F.", "The displacements are unsettled and may be far off, and the sums at 50 to 200 K are less sure than the rest, since they rest on the longest waves, which the interpolation makes too soft.", "The forces are those of its calculated ferromagnetic order at 0 K.", "The dispersion's lines are in the reciprocal axes of the conventional cell, and run from Γ up to the wave that doubles the primitive cell. A point with * is interpolated, which is least sure for the lowest branches, and can make a real mode imaginary. At ζ = 0 the longitudinal modes have their shift for that direction. Here the interpolation may well make the lowest modes too soft."]}, "run_times": {"this_property": ["r²SCAN+U single point, 231 runs (spin-polarised): from 19 s (14 atoms, 384 k-points) to 9.7 min (112 atoms, 48 k-points) on 16 vCPUs, summing to 7.0 h.", "PBEsol+U single point, 12 runs (14 atoms, spin-polarised): from 10 s (45 k-points, light settings) to 24 s (72 k-points) on 4 vCPUs (AMD EPYC), summing to 3.4 min.", "PBEsol+U single point, 2 runs (14 atoms, spin-polarised): 18 s (360 k-points) and 18 s (280 k-points) on 16 vCPUs (AMD EPYC).", "PBEsol+U search for the lowest filling of the orbitals, 2 runs (14 atoms, 18 k-points, spin-polarised, light settings): 8 to 10 s each on 4 vCPUs (AMD EPYC).", "PBEsol+U relaxation (14 atoms, 140 k-points, spin-polarised, 6 steps): 28 s on 16 vCPUs (AMD EPYC).", "PBEsol+U single point with band energies, 3 runs (14 atoms, 280 k-points, spin-polarised): from 16 s (bands at 15 k-points) to 23 s (bands at 429 k-points) on 16 vCPUs (AMD EPYC), summing to 57 s.", "PBEsol+U DFPT permittivity and Born charges with their ground state (14 atoms, 280 k-points, further k-points of its own for the field's response, spin-polarised): 2.1 min on 16 vCPUs (Intel Xeon).", "phonopy, phonon spectrum and thermal properties from given force constants (14 atoms): 10 s on 4 vCPUs (AMD EPYC).", "phonopy, phonon density of states from given force constants (14 atoms): 5 s on 4 vCPUs (AMD EPYC).", "phonopy, phonon dispersion from given force constants (14 atoms): 2 s on 4 vCPUs (AMD EPYC).", "Together these used 113 vCPU-hours."]}}